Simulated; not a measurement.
{"formula": "BaSrMgP2", "space_group": "Cmc2_1", "property": "piezoelectric response", "method": {"name": "r²SCAN+rVV10, from the Berry phases and stresses of strained cells, the Born charges and the vibrations at Γ, at 0 K, with the response to a field in r²SCAN", "program": "dft", "known_error": "In our tests of r²SCAN on three crystals like wurtzite, d₃₃ was 2 to 20% from the measured one, and a soft crystal's coefficients, or those whose electrons' and atoms' parts largely cancel, can be much further off."}, "notes": ["The coefficients are the independent ones of one domain, in Voigt's notation, with x along a and y in the plane of a and b. e is for a held strain, and d for a free crystal. Both change sign in the inverted crystal.", "The remaining notes are on the crystal's structure and ground state.", "The gap in r²SCAN+rVV10 is typically 20 to 30% too narrow, by our tests."], "values": {"largest_longitudinal_e_C_per_m2": 0.57, "largest_longitudinal_d_pC_per_N": 15.9, "largest_shear_d_pC_per_N": 23.6, "size_of_hydrostatic_d_pC_per_N": 4.4, "largest_longitudinal_g_mV_m_per_N": 111, "largest_thickness_coupling_k2_percent": 4.1, "largest_shear_thickness_coupling_k2_percent": 7.9, "largest_clamped_film_e31f_C_per_m2": 0.75, "largest_harvesting_figure_GPa": 4.2, "e_C_per_m2": {"e15": 0.05, "e24": 0.3, "e31": -0.05, "e32": 0.44, "e33": -0.57}, "d_pC_per_N": {"d15": 1.3, "d24": 11.4, "d31": -0.1, "d32": 11.6, "d33": -15.9}, "elastic_constants_GPa": {"C11": 98.8, "C12": 31.7, "C13": 25.9, "C22": 81.8, "C23": 31.9, "C33": 59.0, "C44": 26.8, "C55": 36.4, "C66": 37.9}}, "structure": {"cell": {"a": 4.42, "b": 17.107, "c": 7.478}, "sites": [["Ba", "4a", 0, 0.203, 0], ["Sr", "4a", 0, 0.0341, 0.3181], ["Mg", "4a", 0, 0.4084, 0.1675], ["P", "4a", 0, 0.1631, 0.5862], ["P", "4a", 0, 0.445, 0.5211]], "relaxed_in": "r²SCAN+rVV10", "starting_structure": "a calculated one from the Open Quantum Materials Database"}, "ground_state": {"method": "r²SCAN+rVV10", "program": "dft", "energy_above_hull_meV_per_atom": 0, "magnetic_order": "none"}, "notes_on_the_results": {"notes": ["The longitudinal e is largest in size along c, at −0.57 C/m². Of that, −0.01 comes from the electrons with the atoms held, and −0.56 from the atoms' shifts.", "A plate's most nearly longitudinal thickness vibration has a coupling k² of up to 4.1%, with the plate's normal along c. Along it, the static permittivity with the cell held is 14.5, and the stiffness against stretching is 59 GPa. A shear thickness vibration's k² is up to 7.9%, with the normal along (x, y, z) = (0.00, 0.50, 0.87). Its motion is along (x, y, z) = (0.00, 0.78, −0.63), with an e of 0.47 C/m² in size and a stiffness at zero field of 19.8 GPa. The static permittivity along that normal is 14.8.", "In a film that its substrate holds in the plane, the transverse coefficient e₃₁,f, which is the charge on its faces for a stretch in the plane, is up to 0.75 C/m² in size, with the film's normal along c. With that normal, e₃₁,f is +0.75 C/m² for a stretch along (x, y, z) = (0.00, 1.00, 0.00), against +0.20 for one across that. Of the +0.75, −0.02 comes from the electrons with the atoms held, and +0.77 from the atoms' shifts. The harvesting figure e₃₁,f²/ε is up to 4.2 GPa, with the normal along c, where the film's relative permittivity is 15.2.", "In size, the largest longitudinal d is 15.9 pC/N, along c. The largest voltage coefficient g of a plate with electrodes on its faces, which is d over the free crystal's permittivity, both along its normal, is 111 mV m/N, along c. The largest shear coefficient of any cut is 23.6 pC/N in size, with the field along (x, y, z) = (0.00, 0.53, 0.85), and the shear in a plane that contains the field. The hydrostatic coefficient, which is the polarisation that an equal pressure on all sides gives, is 4.4 pC/N in size. For a field along the polar axis, in whichever sense gives the larger result, the least of the three principal strain coefficients is −11.6 pC/N."]}, "run_times": {"this_property": ["r²SCAN+rVV10 finite-difference Γ-point phonons with their ground state (10 atoms, 120 k-points): 1.9 min on 16 vCPUs (AMD EPYC).", "r²SCAN DFPT permittivity and Born charges with their ground state (10 atoms, 120 k-points, further k-points of its own for the field's response): 39 s on 16 vCPUs (AMD EPYC).", "r²SCAN+rVV10 single point with Berry-phase polarisation, 7 runs (10 atoms, 320 k-points): 11 to 22 s each on 16 vCPUs, summing to 2.1 min.", "Together these used 75 vCPU-minutes."]}}